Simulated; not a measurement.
{"material": "amorphous Si₅₄Mg₄₀B₆ oxynitride with 35% N", "nominal_atomic_percent": {"B": 2.57, "Mg": 17.12, "N": 20.02, "O": 37.18, "Si": 23.11}, "how_its_cells_were_made": "The learned potential PET-MAD-S 1.6 cooled 6 melts of about 99 atoms (starting temperature 3700 to 4300 K) at 100 to 120 K/ps, with its pressure corrected to DFT's, to 45% of their starting temperature, and then to 300 K in a few ps. VASP, in r²SCAN+rVV10 without spin, then relaxed each glass's atoms and volume at 0 K. Springs kept the hot anions from pairing. So fast a quench leaves more disorder than a real glass has, and the composition may really crystallise or unmix.", "cell": "Number 1 of 6. One cell's values scatter about the glass's.", "atoms_in_the_cell": {"B": 2, "Mg": 17, "N": 20, "O": 36, "Si": 23}, "structure": {"method": "A learned potential's quench, last relaxed in r²SCAN+rVV10 by our DFT code.", "cubic_cell_side_angstrom": 10.421, "positions_angstrom": {"B": [[9.14, 8.11, 0.44], [3.45, 6.25, 5.91]], "Mg": [[6.95, 9.91, 6.58], [9.76, 1.07, 7.5], [4.2, 5.77, 3.47], [1.03, 5.74, 4.04], [7.71, 1.52, 4.73], [0.35, 0.25, 10.36], [3.93, 2.72, 3.62], [9.57, 5.36, 9.47], [7.18, 6.79, 9.84], [4.74, 0.77, 1.46], [3.25, 0.89, 7.98], [4.35, 7.91, 8.01], [7.65, 4.31, 2.88], [4.41, 10.25, 5.06], [9.08, 2.58, 9.96], [2.99, 2.41, 0.08], [1.44, 7.75, 0.94]], "N": [[6.82, 0.94, 0.56], [8.69, 9.19, 7.52], [7.89, 9.94, 2.33], [5.98, 2.51, 8.48], [3.57, 4.88, 0.52], [0.7, 7.74, 7.83], [7.86, 8.75, 10.31], [1.11, 5.96, 1.88], [9.0, 6.72, 0.68], [5.66, 3.25, 5.55], [7.21, 7.77, 4.33], [2.56, 7.22, 9.77], [9.37, 5.98, 3.49], [8.92, 10.13, 4.75], [4.47, 2.65, 1.6], [3.21, 6.32, 7.28], [5.3, 9.25, 1.41], [4.99, 6.08, 5.38], [9.33, 4.19, 1.44], [9.7, 1.57, 1.31]], "O": [[1.02, 9.48, 5.82], [2.86, 4.41, 3.14], [7.48, 5.21, 5.14], [8.62, 6.65, 8.4], [9.36, 7.03, 5.91], [4.81, 0.92, 6.67], [1.03, 0.12, 8.3], [2.07, 0.67, 1.03], [6.39, 10.32, 4.57], [2.6, 8.86, 2.24], [3.65, 0.48, 3.23], [6.08, 4.51, 10.33], [1.44, 3.3, 1.2], [7.68, 2.29, 2.97], [3.07, 9.34, 7.43], [0.93, 0.12, 3.44], [0.12, 1.47, 5.63], [1.07, 3.79, 6.27], [0.37, 3.16, 3.65], [8.97, 0.69, 9.29], [6.51, 10.25, 8.63], [7.46, 1.46, 6.61], [2.65, 6.38, 4.83], [10.37, 2.76, 8.45], [6.26, 5.02, 7.59], [10.29, 8.84, 0.52], [5.52, 8.52, 6.41], [5.23, 7.01, 9.67], [8.19, 4.04, 9.1], [2.6, 2.13, 4.92], [1.04, 5.12, 8.59], [4.55, 8.31, 3.96], [4.32, 0.87, 9.75], [5.77, 4.88, 2.46], [2.54, 2.76, 8.48], [4.06, 6.95, 1.75]], "Si": [[8.11, 1.19, 1.84], [10.39, 2.98, 1.99], [5.92, 2.11, 6.77], [6.61, 4.03, 8.85], [1.13, 2.66, 5.07], [2.24, 0.05, 2.51], [3.9, 6.52, 0.06], [8.4, 6.54, 4.7], [1.24, 3.57, 7.93], [7.66, 9.43, 3.93], [5.65, 7.64, 5.06], [6.86, 9.61, 1.03], [1.45, 9.24, 7.39], [9.42, 7.66, 7.42], [0.1, 10.38, 4.84], [6.07, 4.83, 5.96], [8.1, 9.78, 8.96], [5.04, 4.12, 1.18], [1.91, 6.58, 8.32], [9.79, 5.78, 1.86], [4.22, 8.45, 2.33], [5.91, 1.14, 9.48], [2.24, 4.71, 1.65]]}}, "density": {"method": "The volume that VASP's r²SCAN+rVV10 gave after the learned potential's quench.", "known_error": "It was 4% from the measured density (root mean square) in 45 oxide glasses and dense films.", "g_per_cm3": 2.84}, "thermal_conductivity": {"method": "Calculated by the harmonic theory of Allen and Feldman, in r²SCAN+rVV10 without spin, by our plane-wave PAW DFT code. That relaxed the cell's atoms again at its volume, to 0.003 eV/Å, and found its force constants by perturbation theory, at 500 eV and Γ. They were interpolated to 4×4×4 wavevectors, with the long-ranged forces of the Born charges. A mode's diffusivity sums its couplings to the others by the heat flux, and we gave that sum's delta function a Gaussian's standard deviation of 1.5 meV, which is four spacings of the lower half of the modes. The modes have Bose–Einstein statistics, and the structure is frozen at every temperature. Anharmonicity, the long free paths of sound waves, any electrons' heat and a film's interfaces are left out.", "known_error": "It usually reads low, and it failed its check on films. For about 55 bulk oxide glasses at room temperature, it gave a median 0.8 of the measured value, and 0.65 to 1.1 for eight in ten. About a quarter of those were measured as diffusivities, which we multiplied by our own heat capacities. For 19 oxide and nitride films the median was 0.8 too, but that range was 0.5 to 1.6, and it predicted the changes between one laboratory's films no better than assuming none. In–Zn and In–Ga–Zn oxides read 0.45 to 0.75, and no oxide of Hf or Zr could be checked. Other temperatures are nearly unchecked, and the cold values can be much lower still, as Si₃N₄'s was at 100 K.", "at_300_k_w_per_m_k": 1.21, "along_x_y_and_z_at_300_k_w_per_m_k": [1.21, 1.19, 1.24], "by_temperature_w_per_m_k": {"100 K": 0.522, "150 K": 0.786, "200 K": 0.975, "250 K": 1.11, "300 K": 1.21, "400 K": 1.34, "500 K": 1.41, "600 K": 1.46}}, "dielectric_response": {"method": "Perturbation theory in r²SCAN+rVV10 by our DFT code, on a shifted 2×2×2 mesh, with the ions' part from the harmonic modes at Γ. One soft mode can dominate that part in a cell.", "known_error": "These weren't themselves checked against measurements. In 356 oxide cells both constants were a median 2% above those of a method in VASP, whose static constant erred by about 25% against measured oxides. That one was 1.6 to 1.8 times too high for five of nine films with much La or Zr, and only 0.4 to 0.6 of the four highest measured constants, those of Nb₂O₅, SrTa₂O₆, LaLuO₃ and a bismuth borate.", "electronic_dielectric_constant": 3.06, "static_dielectric_constant": 11.0, "mean_born_charges_e": {"B": 2.05, "Mg": 2.09, "N": -2.21, "O": -1.87, "Si": 3.12}}, "run_times": ["r²SCAN+rVV10 relaxation, perturbation theory with a field and Allen–Feldman sums in our DFT code (98 atoms): 429 s on 16 vCPUs (AMD EPYC)."]}